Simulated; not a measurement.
{"formula": "LiAc2PtO6", "space_group": "P2_1/c", "property": "Bader charges", "method": {"name": "r²SCAN, with Bader's analysis of the density", "program": "our DFT code", "known_error": "In our tests on over 100 crystals, our DFT code's and VASP's mean charges of an element differed by 0.01 e in the median, and by about 0.3 e at most, in perchlorates, where our DFT code's match a calculation with all the electrons."}, "notes": ["A Bader charge is not an oxidation state: in a salt it's usually smaller, and in an alloy it also counts how the atoms share the space.", "Our own script averages the atoms' charges, and gives any maximum of the density on a bond between two like atoms of a non-metal or metalloid to those atoms.", "Electrons between the atoms, as in an electride, count as an atom's unless the density has a maximum there.", "The values leave out spin–orbit coupling.", "The remaining notes are on the crystal's structure and ground state.", "Without a U, r²SCAN can turn an insulating oxide or halide with moments into a metal.", "The magnetic orders were compared without spin–orbit coupling, which is strong on Pt, and can change which is lowest.", "r²SCAN can give a metal moments that are too large, or that the real one lacks, and can choose the wrong order."], "structure": {"cell": {"a": 5.709, "b": 5.607, "c": 9.785, "beta": 125.68}, "sites": [["Li", "2a", 0, 0, 0], ["Pt", "2d", 0.5, 0, 0.5], ["Ac", "4e", 0.2472, 0.0096, 0.7489], ["O", "4e", 0.2141, 0.2341, 0.4699], ["O", "4e", 0.2373, 0.7433, 0.4706], ["O", "4e", 0.3102, 0.0017, 0.2549]], "relaxed_in": "r²SCAN", "starting_structure": "a calculated one from the Alexandria database"}, "values": {"mean_charges_e": {"Li": 0.9, "Pt": 1.71, "Ac": 2.3, "O": -1.2}, "mean_basin_volumes_Å3": {"Li": 2.8, "Pt": 11.1, "Ac": 20.1, "O": 12.2}}, "ground_state": {"method": "r²SCAN", "program": "our DFT code", "energy_above_hull_meV_per_atom": 0, "magnetic_order": "ferromagnetic"}, "notes_on_the_results": {"notes": ["The remaining notes are on the crystal's structure and ground state.", "Spin–orbit coupling takes the ground state's largest spin moment from 0.33 to 0.22 μB."]}, "run_times": {"this_property": ["Our DFT code, r²SCAN single point with Bader charges (20 atoms, 480 k-points, spin-polarised): 3.2 min on 16 vCPUs (Intel Xeon)."]}}